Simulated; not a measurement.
{"formula": "Sr2CuZrS5", "space_group": "Cmc2_1", "property": "electric field gradients and quadrupole couplings", "method": {"name": "r²SCAN", "program": "dft", "known_error": "In our tests on 74 crystals, 83 quadrupole couplings of various elements lay typically 10% from the measured ones, and within 25% four times in five, though small ones can be far off."}, "notes": ["The gradients are for atoms at rest. Vzz is the tensor's principal value of largest size. A coupling is the size of eQVzz/h, for the isotope's tabulated quadrupole moment Q (Stone, IAEA, INDC(NDS)-0833, 2021). A site's number counts its element's sites in the structure's order."], "caution": "Some of these results are doubtful; see the notes after them.", "structure": {"cell": {"a": 3.849, "b": 17.253, "c": 12.12}, "sites": [["Sr", "4a", 0, 0.1155, 0], ["Sr", "4a", 0, 0.1232, 0.3617], ["Cu", "4a", 0, 0.4413, 0.2513], ["Zr", "4a", 0, 0.1999, 0.6707], ["S", "4a", 0, 0.0474, 0.657], ["S", "4a", 0, 0.296, 0.0273], ["S", "4a", 0, 0.3058, 0.3165], ["S", "4a", 0, 0.3457, 0.6783], ["S", "4a", 0, 0.5002, 0.4146]], "relaxed_in": "r²SCAN", "starting_structure": "a calculated one from the Alexandria database"}, "values": {"sites": {"Sr1": {"Vzz_1e21_V_per_m2": 4.26, "asymmetry": 0.93, "isotope": "87Sr", "quadrupole_coupling_size_MHz": 31.4, "highest_NQR_line_MHz": 4.85}, "Sr2": {"Vzz_1e21_V_per_m2": 3.51, "asymmetry": 0.01, "isotope": "87Sr", "quadrupole_coupling_size_MHz": 25.9, "highest_NQR_line_MHz": 4.32}, "Cu": {"Vzz_1e21_V_per_m2": -3.81, "asymmetry": 0.56, "Vzz_axis": "towards a neighbouring S", "isotope": "63Cu", "quadrupole_coupling_size_MHz": 20.3, "highest_NQR_line_MHz": 10.7}, "Zr": {"Vzz_1e21_V_per_m2": -4.83, "asymmetry": 0.45, "isotope": "91Zr", "quadrupole_coupling_size_MHz": 20.6, "highest_NQR_line_MHz": 5.95}, "S1": {"Vzz_1e21_V_per_m2": -6.99, "asymmetry": 0.13, "isotope": "33S", "quadrupole_coupling_size_MHz": 11.7, "highest_NQR_line_MHz": 5.88}, "S2": {"Vzz_1e21_V_per_m2": -3.5, "asymmetry": 0.6, "isotope": "33S", "quadrupole_coupling_size_MHz": 5.88, "highest_NQR_line_MHz": 3.11}, "S3": {"Vzz_1e21_V_per_m2": -1.91, "asymmetry": 0.26, "isotope": "33S", "quadrupole_coupling_size_MHz": 3.2, "highest_NQR_line_MHz": 1.62}, "S4": {"Vzz_1e21_V_per_m2": -1.15, "asymmetry": 0.7, "isotope": "33S", "quadrupole_coupling_size_MHz": 1.93, "highest_NQR_line_MHz": 1.04}, "S5": {"Vzz_1e21_V_per_m2": 7.22, "asymmetry": 0.54, "isotope": "33S", "quadrupole_coupling_size_MHz": 12.1, "highest_NQR_line_MHz": 6.34}}}, "ground_state": {"method": "r²SCAN", "program": "dft", "energy_above_hull_meV_per_atom": 44, "magnetic_order": "none"}, "notes_on_the_results": {"notes": ["By Löwdin's projections, Cu's d orbitals hold 9.60 electrons, and dxy + dx²−y² − (dxz + dyz)/2 − dz² is −0.19, with z along the axis of Vzz. These counts move charge from anions to cations, so they compare only between sites with like neighbours, and to about 0.03 electron. A positive imbalance makes Vzz more positive, but uneven p orbitals, which aren't counted, often outweigh it.", "At Sr1, Sr2, Zr, S1, S2, S3, S4 and S5, a coarser mesh of k-points may change the gradient by up to a quarter, or by 0.04 × 10²¹ V/m² where it is small.", "Where the asymmetry is near 1, Vzz's sign and axis say little."]}, "run_times": {"this_property": ["r²SCAN single point with electric field gradients, 2 runs (18 atoms): 23 s (240 k-points) and 43 s (540 k-points) on 16 vCPUs (AMD EPYC).", "r²SCAN single point (18 atoms, 240 k-points): 40 s on 16 vCPUs (AMD EPYC).", "Together these used 28 vCPU-minutes."]}}